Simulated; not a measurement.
{"formula": "Ca3F7", "space_group": "C2/m", "property": "magnetic ground state among collinear orders", "method": {"name": "r²SCAN", "program": "dft", "known_error": "On insulators without a U in our tests, it told rightly whether a magnet has a net moment or is an antiferromagnet in 124 of 135, missed measured ordered moments by 0.4 μB on average, and gave an order to 9 of 22 that really have none. Its competing phases and elements may have used any of our builds. Put on one zero, their energies agreed within 0.13 meV per atom in nine of ten, but about one magnetic run in fifty ended in another state."}, "notes": ["The moments are spins alone, and a site's is that within a sphere whose radius is about 0.4 of its atom's shortest bond.", "A label such as F1 counts that element's sites, in the structure's order.", "Where the moments lie on non-metals, the gap in r²SCAN can be far narrower than a hybrid functional's."], "caution": "Some of these results are doubtful; see the notes after them.", "structure": {"cell": {"a": 6.686, "b": 3.834, "c": 9.963, "beta": 94.35}, "sites": [["Ca", "2a", 0, 0, 0], ["Ca", "4i", 0.3668, 0, 0.3184], ["F", "2c", 0, 0, 0.5], ["F", "4i", 0.0279, 0, 0.234], ["F", "4i", 0.2883, 0, 0.6073], ["F", "4i", 0.3423, 0, 0.081]], "relaxed_in": "r²SCAN", "starting_structure": "a calculated one from the Alexandria database"}, "values": {"magnetic_order": "ferromagnetic", "kind_of_order_is_decided_in_this_method": false, "net_moment_μB_per_formula_unit": 1.0, "magnetisation_T": 0.092, "site_moments_μB": {"F1": 0.61, "F3": 0.19}, "list_of_orders": [{"order": "parallel spins", "energy_meV_per_magnetic_atom": 0}, {"order": "spins opposed in none of the F1–F1 pairs at 3.83 Å, none at 3.85 Å, none at 6.69 Å and all at 9.96 Å", "energy_meV_per_magnetic_atom": 0.0}, {"order": "spins opposed in all of the F1–F1 pairs at 3.83 Å, half at 3.85 Å, all at 6.69 Å and none at 9.96 Å", "energy_meV_per_magnetic_atom": 0.2}, {"order": "spins opposed in all of the F1–F1 pairs at 3.83 Å, half at 3.85 Å, all at 6.69 Å and all at 9.96 Å", "energy_meV_per_magnetic_atom": 0.2}]}, "ground_state": {"method": "r²SCAN", "program": "dft", "energy_above_hull_meV_per_atom": 70}, "notes_on_the_results": {"notes": ["By their coarse meshes of k-points, the list's energies can be several meV off.", "The lowest orders that were compared lie within 1 meV per magnetic atom of each other, so in this method the crystal would order only below about 10 K, if at all, unless other pairs of spins couple more strongly.", "The magnetic order is undecided, since the lowest states are too close to rank with confidence. One of them has opposed spins and no net moment, and the values are for another.", "This is the lowest state found from nine collinear starts. The list's distances and energies, per magnetic atom, are from rougher runs with fewer k-points, on the structure relaxed from parallel spins. With the full k-points, and relaxed only where that promised a gain, the best other state lies within 0.1 meV per magnetic atom of it. The list leaves out further states, from +0.3 up. The atoms that count as magnetic here are 1/7 of the F."]}}